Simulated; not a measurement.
{"formula": "NbAsO4", "space_group": "Pnna", "property": "spin–orbit splittings at the band edges", "method": {"name": "r²SCAN with spin–orbit coupling", "program": "dft", "known_error": "In our tests on 11 semiconductors with no atom heavier than tellurium, r²SCAN's split-off energies were typically 5% under the measured ones (in Carrier and Wei, arXiv:cond-mat/0403409), while its gaps are usually too narrow, and its spin splittings have had only one test against measurement (Sakano et al., arXiv:1205.3005)."}, "notes": ["The bands, and so the gap, were made self-consistent with spin–orbit coupling, with no atom moved.", "The crystal has an inversion, which with time reversal keeps every level twofold, so no band's spins are split.", "Coordinates of k are in the reciprocal axes of the conventional cell.", "The remaining notes are on the crystal's structure and ground state.", "The gap in r²SCAN is typically 20 to 30% too narrow, by our tests."], "structure": {"cell": {"a": 5.462, "b": 11.742, "c": 5.029}, "sites": [["Nb", "4d", 0.139, 0.25, 0.25], ["As", "4c", 0.25, 0, 0.6487], ["O", "8e", 0.0874, 0.0899, 0.4161], ["O", "8e", 0.1486, 0.7002, 0.5083]], "relaxed_in": "r²SCAN", "starting_structure": "a guess, made by putting other elements into another crystal's structure, and relaxing or resizing it with learned potentials"}, "values": {"r²SCAN_gap_without_the_coupling_eV": 2.83, "r²SCAN_gap_with_the_coupling_eV": 2.83, "valence_top_at": "near k = (0, 0, 0.25)", "conduction_bottom_at": "near k = (0.5, 0.17, 0.5)", "valence_spin_splitting_meV": 0, "valence_spin_splitting_coefficient_α_eV_Å": 0, "conduction_spin_splitting_meV": 0, "conduction_spin_splitting_coefficient_α_eV_Å": 0}, "ground_state": {"method": "r²SCAN", "program": "dft", "energy_above_hull_meV_per_atom": 52, "magnetic_order": "none"}, "notes_on_the_results": {"notes": ["Without the coupling, neither edge is a threefold level that lies clear of the other bands, so no split-off energy is given.", "The remaining notes are on the crystal's structure and ground state.", "Another structure of this formula, one built by analogy with a form of BiNbO₄, in space group P-1, lies 33 meV per atom below the crystal."]}, "run_times": {"this_property": ["r²SCAN+SOC single point with band energies (24 atoms, 36 k-points, with a search for the band edges over many further k-points): 21 s on 16 vCPUs (AMD EPYC)."]}}